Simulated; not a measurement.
{"formula": "SrB4O7", "space_group": "Pmn2_1", "property": "relaxed structure and ground state", "method": {"name": "vdW-DF-cx", "program": "VASP 6.6.1", "in_general": "The crystal is relaxed with density functional theory in VASP, a plane-wave PAW code, using vdW-DF-cx, a nonlocal van der Waals functional, with spin. DFT starts from a learned potential's guess (PET-MAD or PET-OMat) where that lies near the starting structure, and from the starting structure too where the guess goes far. A few collinear magnetic orders are tried wherever a moment survives, and the relaxation keeps the starting symmetry unless such an order lowers it. All this is at 0 K, for perfectly ordered crystals, without zero-point energy, spin–orbit coupling or a Hubbard U. VASP gives the energies, forces and stresses, and our own optimiser moves the atoms and the cell, with the stress corrected for the finite cutoff."}, "structure": {"cell": {"a": 10.715, "b": 4.43, "c": 4.242}, "sites": [["Sr", "2a", 0, 0.2092, 0], ["B", "4b", 0.1215, 0.6737, 0.4663], ["B", "4b", 0.2493, 0.821, 0.99], ["O", "2a", 0, 0.7784, 0.5727], ["O", "4b", 0.1349, 0.7228, 0.1272], ["O", "4b", 0.1395, 0.3548, 0.5403], ["O", "4b", 0.2241, 0.8653, 0.6311]], "relaxed_in": "vdW-DF-cx", "starting_structure": "a measured one from the Crystallography Open Database", "before_relaxation": {"space_group": "Pmn2_1", "cell": {"a": 10.724, "b": 4.447, "c": 4.239}, "sites": [["Sr", "2a", 0, 0.212, 0], ["B", "4b", 0.122, 0.674, 0.469], ["B", "4b", 0.249, 0.821, 0.995], ["O", "2a", 0, 0.774, 0.576], ["O", "4b", 0.135, 0.726, 0.132], ["O", "4b", 0.141, 0.357, 0.541], ["O", "4b", 0.223, 0.868, 0.636]]}}, "values": {"volume_Å3_per_atom": 8.39, "density_g_per_cm3": 4.01, "formation_energy_eV_per_atom": -2.742, "band_gap_eV": 7.34, "least_direct_gap_eV": 7.69, "magnetic_order": "none"}, "measured": ["Measured at an unlisted temperature: a = 10.724 Å, b = 4.447 Å and c = 4.239 Å (Gaodeng Xuexiao Huaxue Xuebao 22, 154, 2001; COD 1532016). The relaxed volume is 0.4% smaller. In the measured cell, the relaxed fractional coordinates put every atom within 0.03 Å of its measured place."], "notes_on_the_results": {"notes": ["Relaxed SrB₄O₇: space group Pmn2_1, 24 atoms in the primitive cell, 8.39 Å³ per atom, 4.01 g/cm³", "Neighbours: Sr has 13 O at 2.54 to 3.11 Å [2 more O at 3.25 Å]. B1 and B2 have 4 O at 1.42 to 1.56 Å. O1 has 2 B at 1.45 Å (127° apart) and 3 Sr (1 at 2.63, 1 at 3.09 and 1 at 3.11 Å). O2 and O3 have 2 B at 1.42 to 1.46 Å (122 to 127° apart) and 2 Sr at 2.54 to 2.81 Å. O4 has 3 B (1 at 1.54, 1 at 1.55 and 1 at 1.56 Å) and 1 Sr at 3.03 Å. The shortest Sr–B distance is 3.14 Å.", "Formation energy: −2.742 eV per atom, from fcc Sr (space group Fm-3m), α-rhombohedral B (space group R-3m) and O₂ molecules.", "Magnetism: no moments survive from a start with parallel spins.", "Band gap (vdW-DF-cx): 7.34 eV, indirect, from the zone-boundary point k = (0.5, 0.5, 0.5) to Γ. The least direct gap is 7.69 eV, at Γ. Here k is in the reciprocal axes of the conventional cell."]}, "run_times": {"this_calculation": ["VASP, vdW-DF-cx single point, 2 runs (24 atoms): 87 s (24 k-points, spin-polarised, light settings) and 89 s (100 k-points) on 32 vCPUs (AMD EPYC).", "The learned potential PET-OMat, finite-difference Hessian to precondition DFT's relaxation (24 atoms): 14 s on 4 vCPUs (AMD EPYC).", "VASP, vdW-DF-cx relaxation (24 atoms, 24 k-points, 3 steps): 2.4 min on 32 vCPUs (AMD EPYC).", "VASP, vdW-DF-cx single point with band energies (24 atoms, 60 k-points, bands at 126 k-points): 3.0 min on 32 vCPUs (AMD EPYC).", "Together these used 4.5 vCPU-hours."]}}